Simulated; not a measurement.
{"formula": "SrSn4(PO4)6", "space_group": "R-3", "property": "electronic permittivity and Born charges", "method": {"name": "HSE06 perturbation theory, with the ions held, on the structure from r²SCAN", "program": "dft", "known_error": "In our tests of HSE06 on 19 crystals without moments, the electronic permittivity was typically 2% from the measured one, and at worst 35% too low."}, "notes": ["The indices and the reflectance, at normal incidence, hold well below the gap and above the vibrations, and the polarisability is by Clausius and Mossotti's relation. A single permittivity is a mean over directions, and the single index and the reflectance follow from the mean electronic permittivity. The principal indices are listed lowest first, and the birefringence is their spread.", "Tensors have x along a and y in the plane of a and b, and a Born tensor is that of the atom at its site's listed position, with a row for each direction of the field. An element's sites are numbered in the structure's order.", "The structure's stability wasn't tested in HSE06.", "The values leave out spin–orbit coupling.", "The remaining notes are on the crystal's structure and ground state.", "The gap in r²SCAN is typically 20 to 30% too narrow, by our tests."], "values": {"electronic_permittivity": 2.68, "refractive_index": 1.64, "principal_refractive_indices": [1.631, 1.631, 1.644], "birefringence": 0.013, "reflectance_below_the_gap": 0.058, "electronic_polarisability_Å3_per_formula_unit": 40.0, "electronic_permittivity_tensor": [[2.66, 0, 0], [0, 2.66, 0], [0, 0, 2.7]], "born_charges_e": [{"site": "Sr", "mean": 2.57, "tensor": [[2.38, -0.07, 0], [0.07, 2.38, 0], [0, 0, 2.94]]}, {"site": "Sn1", "mean": 4.47, "tensor": [[4.24, -0.19, 0], [0.19, 4.24, 0], [0, 0, 4.92]]}, {"site": "Sn2", "mean": 4.4, "tensor": [[4.5, -0.4, 0], [0.4, 4.5, 0], [0, 0, 4.2]]}, {"site": "P", "mean": 3.76, "tensor": [[3.69, 0.39, 0.37], [-0.53, 3.85, -0.15], [0.36, 0.39, 3.74]]}, {"site": "O1", "mean": -1.78, "tensor": [[-1.18, 0.31, -0.52], [0.4, -1.79, 0.98], [-0.47, 0.75, -2.37]]}, {"site": "O2", "mean": -1.87, "tensor": [[-1.96, 0.92, -0.22], [0.95, -2.03, 0.34], [-0.34, 0.43, -1.61]]}, {"site": "O3", "mean": -1.76, "tensor": [[-1.52, 0.61, 0.32], [0.81, -2.4, -0.66], [0.48, -0.75, -1.35]]}, {"site": "O4", "mean": -1.74, "tensor": [[-1.55, 0.28, 0.51], [0.47, -1.74, -0.62], [0.58, -0.52, -1.94]]}]}, "structure": {"cell": {"a": 8.338, "c": 23.307}, "sites": [["Sr", "3a", 0, 0, 0], ["Sn", "6c", 0, 0, 0.1481], ["Sn", "6c", 0, 0, 0.3493], ["P", "18f", 0.0011, 0.2901, 0.7488], ["O", "18f", 0.009, 0.8023, 0.194], ["O", "18f", 0.0349, 0.2001, 0.0889], ["O", "18f", 0.0846, 0.2255, 0.3994], ["O", "18f", 0.0895, 0.2326, 0.7007]], "relaxed_in": "r²SCAN", "starting_structure": "a guess, made by putting other elements into another crystal's structure, and relaxing or resizing it with learned potentials"}, "ground_state": {"method": "r²SCAN", "program": "dft", "energy_above_hull_meV_per_atom": 0, "magnetic_order": "none"}, "run_times": {"this_property": ["HSE06 single point (35 atoms, 9 k-points): 35 s on 16 vCPUs (Intel Xeon).", "HSE06 DFPT permittivity and Born charges with their ground state (35 atoms, 9 k-points, further k-points of its own for the field's response): 1.8 min on 16 vCPUs (Intel Xeon).", "Together these used 38 vCPU-minutes."]}}